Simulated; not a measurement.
{"formula": "Na2YbGeO4", "space_group": "I-42m", "property": "a calculation that gave no result", "of": {"calculation": "an absorption spectrum with spin–orbit coupling", "settings": {"gap": "HSE06", "wavelength": 589, "thickness": 500}}, "method": {"name": "an absorption spectrum with spin–orbit coupling, for the crystal as relaxed in r²SCAN", "program": "dft"}, "notes": ["The remaining notes are on the crystal's structure and ground state.", "r²SCAN binds trivalent Yb too weakly, by about 0.6 eV for each Yb atom beyond its usual error, and divalent YbCl₂ by 0.4, in our tests against measurement. It also puts Yb's filled 4f levels too high, which narrows the gap of a compound of divalent Yb or closes it.", "The ground state's two gaps alone don't show whether spin–orbit coupling has inverted the bands."], "caution": "The crystal's structure or ground state is in some doubt; see the notes after the results.", "structure": {"cell": {"a": 4.815, "c": 10.295}, "sites": [["Na", "4d", 0, 0.5, 0.25], ["Yb", "2a", 0, 0, 0], ["Ge", "2b", 0, 0, 0.5], ["O", "8i", 0.2108, 0.2108, 0.3979]], "relaxed_in": "r²SCAN", "starting_structure": "a calculated one from the Alexandria database"}, "ground_state": {"method": "r²SCAN", "program": "dft", "energy_above_hull_meV_per_atom": 146, "magnetic_order": "none"}, "notes_on_the_results": {"notes": ["It stopped with an error.", "The remaining notes are on the crystal's structure and ground state.", "In r²SCAN, a gap as narrow as this crystal's is often half the real one, or less."]}, "run_times": {"this_calculation": ["r²SCAN single point (8 atoms, 75 k-points): 5 s on 4 vCPUs (Intel Xeon).", "r²SCAN+SOC single point with band energies (8 atoms, 245 k-points, with a search for the band edges over many further k-points): 8 s on 16 vCPUs (AMD EPYC).", "r²SCAN+SOC ground state and band symmetries (8 atoms, 6×6×6 k-mesh): 16 s on 16 vCPUs (AMD EPYC).", "r²SCAN+SOC single point with independent-particle optics, stopped by an error, 3 runs (8 atoms, 432 k-points, 27,648-point k-mesh for the optics, 62 empty bands): 7.1 to 16 min each on 32 vCPUs (Intel Xeon), summing to 38 min.", "r²SCAN single point with independent-particle optics (8 atoms, 432 k-points, 27,648-point k-mesh for the optics, 71 bands): 2.8 min on 16 vCPUs (Intel Xeon).", "Together these used 21 vCPU-hours."]}}